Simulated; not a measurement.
{"formula": "La4FeSb2Se10", "space_group": "Pbcm", "property": "relaxed structure and ground state", "method": {"name": "LDA", "program": "dft", "in_general": "The crystal is relaxed with density functional theory in a plane-wave PAW code, using LDA, the local density approximation, with spin. DFT starts from a learned potential's guess (PET-MAD or PET-OMat) where that lies near the starting structure, and from the starting structure too where the guess goes far. A few collinear magnetic orders are tried wherever a moment survives, and the relaxation keeps the starting symmetry unless such an order lowers it. All this is at 0 K, for perfectly ordered crystals, without zero-point energy, spin–orbit coupling, a Hubbard U or long-range dispersion forces.", "caveats": ["The ground state's runs didn't search the filling of the open d or f shell, so a state of lower energy, perhaps with a gap, may have been missed.", "Its PAW files were made for PBE, and in tests two programs' LDA formation energies typically differed by 0.01 eV per atom, and by 0.02 in oxides."]}, "structure": {"cell": {"a": 15.367, "b": 7.738, "c": 13.445}, "sites": [["La", "4c", 0.1242, 0.25, 0], ["La", "4c", 0.625, 0.25, 0], ["La", "4d", 0.1887, 0.6234, 0.25], ["La", "4d", 0.4349, 0.3691, 0.25], ["Fe", "4c", 0.3775, 0.25, 0], ["Sb", "4d", 0.0348, 0.9393, 0.25], ["Sb", "4d", 0.2848, 0.0536, 0.25], ["Se", "4d", 0.1254, 0.2445, 0.25], ["Se", "4d", 0.3749, 0.7537, 0.25], ["Se", "8e", 0.0445, 0.5856, 0.0997], ["Se", "8e", 0.2046, 0.5886, 0.5991], ["Se", "8e", 0.29, 0.0819, 0.6025], ["Se", "8e", 0.4614, 0.0793, 0.1047]], "relaxed_in": "LDA", "starting_structure": "a measured one from the Crystallography Open Database", "before_relaxation": {"space_group": "Pbcm", "cell": {"a": 15.596, "b": 7.869, "c": 13.96}, "sites": [["La", "4c", 0.1208, 0.25, 0], ["La", "4c", 0.6236, 0.25, 0], ["La", "4d", 0.188, 0.6262, 0.25], ["La", "4d", 0.4354, 0.371, 0.25], ["Fe", "4c", 0.3764, 0.25, 0], ["Sb", "4d", 0.034, 0.9507, 0.25], ["Sb", "4d", 0.2842, 0.0493, 0.25], ["Se", "4d", 0.1292, 0.2439, 0.25], ["Se", "4d", 0.3706, 0.7579, 0.25], ["Se", "8e", 0.0444, 0.5813, 0.1029], ["Se", "8e", 0.207, 0.5836, 0.6026], ["Se", "8e", 0.2885, 0.0756, 0.6027], ["Se", "8e", 0.4652, 0.0824, 0.1061]]}}, "values": {"volume_Å3_per_atom": 23.51, "density_g_per_cm3": 6.83, "formation_energy_eV_per_atom": -1.287, "band_gap_eV": 0.08, "least_direct_gap_eV": 0.08, "magnetic_order": "antiferromagnetic", "net_spin_moment_μB_per_formula_unit": 0.0, "largest_atomic_spin_moment_μB": 2.81}, "measured": ["Measured at an unlisted temperature: a = 15.596 Å, b = 7.869 Å and c = 13.960 Å (Zhao et al., Inorganic Chemistry, 2009; COD 4303799). The relaxed volume is 6.7% smaller. In the measured cell, the relaxed fractional coordinates put every atom within 0.10 Å of its measured place."], "notes_on_the_results": {"notes": ["Relaxed La₄FeSb₂Se₁₀: space group Pbcm, 68 atoms in the primitive cell, 23.51 Å³ per atom, 6.83 g/cm³", "Neighbours: La1 and La2 have 10 Se at 3.17 to 3.36 Å. La3 and La4 have 8 Se at 2.98 to 3.12 Å and 1 Sb at 3.36 to 3.40 Å. Fe has 4 Se at 2.32 Å [FeSe₄ tetrahedron, angles 106 to 113°]. Sb1 and Sb2 have 8 Se (4 at 2.62 to 2.89 and 4 at 3.31 to 3.45 Å) and 1 La at 3.36 to 3.40 Å. Se1 has 3 Sb (1 at 2.74, 1 at 2.86 and 1 at 2.89 Å) and 3 La (1 at 3.09 and 2 at 3.36 Å). Se2 has 1 Sb at 2.70 Å and 5 La at 3.03 to 3.36 Å. Se3 and Se4 have 2 Sb (1 at 2.62 and 1 at 3.31 to 3.41 Å) and 3 La at 3.01 to 3.19 Å. Se5 and Se6 have 1 Fe at 2.32 Å, 4 La at 2.98 to 3.20 Å and 1 Sb at 3.35 to 3.45 Å. The shortest La–Fe distance is 3.60 Å, Sb–Sb 3.94 Å and Fe–Sb 3.95 Å.", "Formation energy: −1.287 eV per atom, from double hcp La (space group P6_3/mmc), hcp Fe (space group P6_3/mmc; LDA puts this form 160 meV per atom lower than bcc Fe), rhombohedral Sb (space group R-3m) and trigonal Se (space group P3_121).", "Magnetism: antiferromagnetic, with no net moment. Spins are opposed in all of the Fe–Fe pairs at 5.40 Å and in none at 6.72 Å. The spins form (100) layers 3.8 to 11.6 Å apart, two up and two down. The moments within atomic spheres, whose radii are about 0.4 of each atom's shortest bond and so grow with it, are Fe ±2.81, Se5 ±0.07, Se6 ±0.07 μB.", "This is the lowest state found from 16 collinear starts. On the structure relaxed from parallel spins, rougher runs with fewer k-points give the states these energies in meV per Fe, by the share of Fe–Fe pairs that are opposed: this order (all at 5.41 Å, none at 6.72 Å and none at 12.22 Å), −4.8; all at 5.41 Å, none at 6.72 Å and all at 12.22 Å, −4.1; parallel, 0; half at 5.41 Å, none at 6.72 Å and half at 12.22 Å, +0.1. With each relaxed and with the full k-points, this state lies 5.3 meV per Fe below parallel spins. The list leaves out further states, from +1.3 up.", "Band gap (LDA): 0.08 eV, direct. That is in the zone of the magnetic cell, which is twice as large as the crystal's primitive cell and folds its bands."]}, "run_times": {"this_calculation": ["The learned potential PET-OMat, first guess at the structure, which DFT may not use (68 atoms): 9 s on 4 vCPUs (AMD EPYC).", "LDA single point, 20 runs: from 51 s (68 atoms, 24 k-points, spin-polarised, light settings) to 8.8 min (136 atoms, 30 k-points, spin-polarised) on 16 vCPUs, summing to 58 min.", "LDA relaxation, 2 runs (spin-polarised): 4.4 min (68 atoms, 45 k-points, 8 steps) and 6.8 min (136 atoms, 8 k-points, 6 steps) on 16 vCPUs.", "LDA single point with band energies, 2 runs (136 atoms, 30 k-points, spin-polarised): 13 min (bands at 32 k-points) and 16 min (bands at 27 k-points) on 16 vCPUs (AMD EPYC).", "Together these used 26 vCPU-hours."]}}